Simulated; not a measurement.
{"formula": "BaNb4O6", "space_group": "P4/mmm", "property": "core-level shift in X-ray photoemission", "of": {"line": "Ba 3d", "reference": "barium, in space group 229"}, "method": {"name": "r²SCAN without spin–orbit coupling, with a core electron lifted to the Fermi level on one atom in a supercell of 44 atoms, and the valence electrons relaxed (ΔSCF). Our own script subtracts the reference crystal's result", "program": "VASP 6.6.1", "known_error": "In our tests on 43 lines of metals it missed the measured shifts by 0.3 eV on average, and Pd's and Pt's in intermetallics were about 0.6 too high."}, "notes": ["A positive shift is a higher binding energy than the reference's. The initial-state part is from the level's depth in the ground state, and the screening part is positive where the hole is screened less well than in the reference. Satellites, vibrations and surfaces are left out.", "The level's depth is from the crystal's own cell, and the screening part from two runs of the supercell with the same settings, with the hole and without. There the hole's atom is a species of its own, and the others may have softer PAW files.", "The reference was calculated at its measured structure."], "structure": {"cell": {"a": 4.193, "c": 8.215}, "sites": [["Ba", "1a", 0, 0, 0], ["Nb", "2e", 0, 0.5, 0.5], ["Nb", "2h", 0.5, 0.5, 0.2536], ["O", "1b", 0, 0, 0.5], ["O", "1c", 0.5, 0.5, 0], ["O", "4i", 0, 0.5, 0.243]], "relaxed_in": "r²SCAN", "starting_structure": "a calculated one from the Materials Project"}, "values": {"binding_energy_from_the_fermi_level_eV": 780.58, "binding_energy_shift_eV": 0.08, "initial_state_part_eV": -1.32, "screening_part_eV": 1.4, "counted_from": "the Fermi level", "reference_counted_from": "the Fermi level"}, "ground_state": {"method": "r²SCAN", "program": "our DFT code", "energy_above_hull_meV_per_atom": 0, "magnetic_order": "none"}, "run_times": {"this_property": ["VASP, r²SCAN ground state with its core levels, 2 runs: 29 s (1 atom, 15×15×15 k-mesh) and 93 s (11 atoms, 576 k-points) on 16 vCPUs.", "VASP, r²SCAN ΔSCF core-level binding energy from a ground state and a core-hole run, 2 runs: 5.8 min (27 atoms, 3×3×3 k-mesh) and 8.8 min (44 atoms, 36 k-points) on 16 vCPUs (AMD EPYC).", "Together these used 4.4 vCPU-hours.", "Its runs, timed or not, include those on its reference."]}}